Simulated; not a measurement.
{"formula": "LaSc4Ga5", "space_group": "P4/mmm", "property": "relaxed structure and formation energy", "method": {"name": "r²SCAN", "program": "dft", "known_error": "On alloys and other crystals with few anions or none in our tests, it missed measured formation enthalpies by 0.05 eV per atom and volumes by 1.5% on average. Its competing phases and elements may have used any of our builds. Put on one zero, their energies agreed within 0.13 meV per atom in nine of ten, but about one magnetic run in fifty ended in another state."}, "notes": ["A learned potential took the relaxation's first steps, and DFT finished it. No distortion of lower symmetry was looked for, except any that an order of spins or orbitals brings, so the crystal may be unstable against one.", "The hull is built from a list of measured and predicted phases of these elements, in the same method. Most of those were relaxed by a learned potential and then loosely by DFT, which in a few left the potential's cell as it was.", "In our tests the cohesive energies of 22 transition metals missed by 0.4 eV per atom on average, and a compound carries its elements' errors in proportion.", "The states at the Fermi level are averaged over about 0.1 eV.", "A label such as Sc1 counts that element's sites, in the structure's order.", "The formation energy is relative to double hcp La, hcp Sc (ferromagnetic in r²SCAN, unlike the real metal; the moments lower that metal by about 40 meV per Sc atom) and α-Ga.", "Our list of phases has no other structure of this formula, so none was compared."], "structure": {"cell": {"a": 3.439, "c": 17}, "sites": [["La", "1a", 0, 0, 0], ["Sc", "2g", 0, 0, 0.2164], ["Sc", "2g", 0, 0, 0.4054], ["Ga", "1d", 0.5, 0.5, 0.5], ["Ga", "2h", 0.5, 0.5, 0.1255], ["Ga", "2h", 0.5, 0.5, 0.3109]], "relaxed_in": "r²SCAN", "before_relaxation": {"source": "a calculated one from the Alexandria database", "space_group": "P4/mmm", "cell": {"a": 3.441, "c": 17.169}, "sites": [["La", "1a", 0, 0, 0], ["Sc", "2g", 0, 0, 0.2161], ["Sc", "2g", 0, 0, 0.4057], ["Ga", "1d", 0.5, 0.5, 0.5], ["Ga", "2h", 0.5, 0.5, 0.124], ["Ga", "2h", 0.5, 0.5, 0.3112]]}}, "values": {"formation_energy_eV_per_atom": -0.625, "energy_above_hull_meV_per_atom": 78, "cohesive_energy_eV_per_atom": 4.05, "band_gap_eV": 0.0, "states_at_fermi_level_per_eV_per_atom": 0.42, "unenhanced_sommerfeld_coefficient_mJ_per_K2_per_mol_of_atoms": 0.99, "density_g_per_cm3": 5.51, "volume_Å3_per_atom": 20.11, "magnetic_order": "none", "dimensions_of_bonding": 3, "is_polar": false, "nearest_neighbours_Å": {"Sc–Ga": 2.88, "La–Ga": 3.24}, "neighbours": {"La": "8 Ga at 3.24 Å, 4 La at 3.44 Å and 2 Sc at 3.68 Å", "Sc1": "8 Ga (4 at 2.88 and 4 at 2.92 Å), 5 Sc (1 at 3.21 and 4 at 3.44 Å) and 1 La at 3.68 Å", "Sc2": "8 Ga (4 at 2.91 and 4 at 2.92 Å) and 6 Sc (1 at 3.21, 1 at 3.22 and 4 at 3.44 Å)", "Ga1": "8 Sc at 2.92 Å and 2 Ga at 3.21 Å", "Ga2": "4 Sc at 2.88 Å, 1 Ga at 3.15 Å and 4 La at 3.24 Å", "Ga3": "8 Sc (4 at 2.91 and 4 at 2.92 Å) and 2 Ga at 3.15 and 3.21 Å"}, "lowest_mixture_of_other_formulas": [{"formula": "Sc3Ga2", "space_group": "I4/mcm", "share_of_atoms": 0.5, "formation_energy_eV_per_atom": -0.643, "structure_is_from": "the Materials Project"}, {"formula": "LaGa2", "space_group": "P6/mmm", "share_of_atoms": 0.3, "formation_energy_eV_per_atom": -0.819, "structure_is_from": "the Materials Project"}, {"formula": "ScGa", "space_group": "Cmcm", "share_of_atoms": 0.2, "formation_energy_eV_per_atom": -0.683, "structure_is_from": "the Materials Project"}], "energy_above_that_mixture_meV_per_atom": 78}, "notes_on_the_results": {"notes": ["No lower state came from starting with parallel or opposed spins. The first, coarse run had moments, which died in the relaxation."]}, "run_times": {"relaxation_and_ground_state": ["The learned potential PET-MAD, first guess at the structure, which DFT may not use (10 atoms): 14 s on 4 vCPUs (AMD EPYC).", "r²SCAN single point, 11 runs: from 13 s (10 atoms, 162 k-points, light settings) to 33 s (10 atoms, 162 k-points, spin-polarised, light settings) on 4 vCPUs (Intel Xeon), summing to 4.3 min.", "r²SCAN single point (20 atoms, 100 k-points, spin-polarised, light settings): 15 s on 16 vCPUs (Intel Xeon).", "r²SCAN relaxation, 2 runs (10 atoms, 256 k-points, spin-polarised, 6 steps): 20 s each on 16 vCPUs (Intel Xeon).", "r²SCAN single point with band energies (10 atoms, 256 k-points, bands at 126 k-points): 13 s on 16 vCPUs (Intel Xeon).", "Together these used 36 vCPU-minutes."]}}